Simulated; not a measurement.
{"what": "Modifying a surface, as before an etch: added Cl, on bare tetragonal W₂N(001), of the β-Mo₂N type", "coverage": "12 Cl atoms in the cell, which is 8.2 per nm², or 3/2 for each (1×1) cell of the unreconstructed face", "series": "The coverage changes, through 1, 4, 8, 12, 16 and 24 in the cell.", "method": "Plane-wave PAW DFT in our DFT code, with a smooth cutoff centred on 570 eV, a Γ-centred 3×3 mesh, a dipole correction, and Gaussian smearing of 0.2 eV, extrapolated to zero. Slabs and gases were relaxed in r²SCAN+rVV10. RPBE and rev-vdW-DF2 are single points on the r²SCAN+rVV10 structures and lattice, and of those only rev-vdW-DF2 has dispersion. The cell keeps the untreated lattice, so a modified layer can be strained. Energies have no zero-point, thermal or spin–orbit terms, and none is a barrier. Each slab's energy had a search for lower electronic states, spin-polarised ones included. Each gas is the lowest of a few shapes, in each functional's own lowest spin, which needn't be the measured ground state.", "starting_surface": "W₆₄N₃₂, over 146.5 Å². The slab was cut from the bulk crystal, with 4 atomic layers. The lowest 2 are held at the bulk's places. The best arrangements from annealing with the learned potential PET-MAD-S were at most 0.01 eV lower in DFT. This ordered crystal is a model of the cubic phase, whose N atoms are disordered.", "search": "Basin hopping with short anneals, on the learned potentials PET-MAD-XS and PET-MAD-S (1.6), which have no spin, tried 15,774 structures, with the added atoms on the surface, in its bonds and beneath it. The surface's own atoms could move, but none was added or lost. A structure didn't count if a molecule had come off, if two like added atoms had bonded, if one lay among the held atoms, or if it stood over 6 Å above the starting top. DFT calculated 8 of them and relaxed 6, with PET-MAD-S choosing the optimiser's steps. 8 others went uncalculated, for want of time. The lowest in this cell needn't be the real surface's form, nor one that it can reach.", "known_errors": "This surface's values haven't been checked against measurements. On elemental metals, r²SCAN+rVV10 overbound 14 measured adatoms by a mean 12% of their bonds (0.41 eV), and RPBE erred by 5%. Against nine measured enthalpies of reactions among main-group gases, the bare electronic energies were off by a mean 2% (0.16 eV) in r²SCAN+rVV10, 8% in RPBE, 5% in rev-vdW-DF2 and 2% in HSE06. Against four of tungsten's fluorides, which also lack spin–orbit coupling, r²SCAN+rVV10 overbound by a mean 7% (0.9 eV). Removal energies haven't been checked against measurements, and aren't etch rates. They can jump by several eV between coverages, with how well the hole heals. Of about 1,600 whose remaining atoms another calculation also reached, a fifth were over 10% lower with the rest in its lowest known form. RPBE's removal energies can be far below the others'. In one test each on Si, TiN and HfO₂, relaxing the slabs in RPBE at its own volume raised them by 1, 5 and 19% (up to 0.65 eV), which closed under a fifth of that difference. A second search, twice as hard and from another seed, ended over 0.05 eV a cell above or below the first in 3 of 78 plain overlayers, and in 33 of 76 rebuilt layers. Those 33 differed by a median 3% of the mean reaction energy (0.04 eV), and four by over 10%. On the same structures and one k-point, VASP differed from our DFT code by a mean 0.7% in both 173 reaction energies (0.01 eV) and 100 removal energies (0.03 eV).", "doubts": ["Some of these results are doubtful; see the notes after them."], "lowest_structure_in_r²SCAN+rVV10": "The added atoms lie on the surface, and break none of its back bonds.", "reaction_energies_eV (negative is downhill)": [{"reaction": "1/2 Cl₂(g) → Cl(surface)", "mean_from_the_starting_surface": {"r²SCAN+rVV10": -2.97, "RPBE": -2.19, "rev-vdW-DF2": -2.68}, "methods_on_its_sign": "they agree", "mean_from_8_to_12_in_the_cell": {"r²SCAN+rVV10": -2.54, "RPBE": -1.78, "rev-vdW-DF2": -2.31}}, {"reaction": "Cl(g) → Cl(surface)", "mean_from_the_starting_surface": {"r²SCAN+rVV10": -4.28, "RPBE": -3.48, "rev-vdW-DF2": -4.1}, "methods_on_its_sign": "they agree"}, {"reaction": "HCl(g) → Cl(surface) + 1/2 H₂(g)", "mean_from_the_starting_surface": {"r²SCAN+rVV10": -2.01, "RPBE": -1.28, "rev-vdW-DF2": -1.82}, "methods_on_its_sign": "they agree"}], "taking_off_an_atom": {"about": "The energy to take one atom of the surface into the gas, alone or with ligands from within 5 Å. PET-MAD-S ranked up to 12 unlike atoms that have enough within that reach, mostly with only their own and the nearest others, and DFT relaxed what the easiest of those left behind. That had no further search, so each value is an upper bound on its reaction's energy in this cell. A lone atom was taken from a modified site. Bonds and moves are net changes, since a like atom can drop into the hole. Only these products were tried.", "from_this_surface": [{"leaves_as": "WCl(g)", "its_unpaired_electrons_in_r²SCAN+rVV10": 5, "energy_eV": {"r²SCAN+rVV10": 8.01, "RPBE": 6.46, "rev-vdW-DF2": 8.38}, "methods_on_the_sign": "they agree", "bonds_cut": {"W–N": 3}, "its_ligands": "It had 1 of its 1 ligand already.", "atoms_tried": 7, "largest_move_of_the_rest_Å": 0.36, "doubts": ["Some of these results are doubtful; see the notes after them."], "notes_on_the_results": {"doubts": ["It's magnetic in r²SCAN+rVV10 (3.2 μB over all atoms) but hardly or not at all in RPBE, so that may be r²SCAN's known excess of magnetism.", "In r²SCAN+rVV10 the program warned of: unconfirmed state.", "In RPBE the program warned of: unconfirmed state.", "In rev-vdW-DF2 the program warned of: unconfirmed state."]}}, {"leaves_as": "WCl₅(g)", "its_unpaired_electrons_in_r²SCAN+rVV10": 1, "energy_eV": {"r²SCAN+rVV10": 7.99, "RPBE": 4.44, "rev-vdW-DF2": 7.49}, "methods_on_the_sign": "they agree", "bonds_cut": {"W–N": 3, "W–Cl": 6}, "net_bonds_gained_by_the_rest": {"W–Cl": 5}, "its_ligands": "It had 1 of its 5 ligands, and took 4 from other atoms.", "atoms_tried": 4, "largest_move_of_the_rest_Å": 1.95, "doubts": ["Some of these results are doubtful; see the notes after them."], "notes_on_the_results": {"doubts": ["It's magnetic in r²SCAN+rVV10 (3.4 μB over all atoms) but hardly or not at all in RPBE, so that may be r²SCAN's known excess of magnetism.", "In r²SCAN+rVV10 the program warned of: unconfirmed state.", "In RPBE the program warned of: unconfirmed state.", "In rev-vdW-DF2 the program warned of: unconfirmed state."]}}], "from_the_starting_surface": [{"leaves_as": "W(g)", "its_unpaired_electrons_in_r²SCAN+rVV10": 6, "energy_eV": {"r²SCAN+rVV10": 8.07, "RPBE": 7.47, "rev-vdW-DF2": 8.79}, "methods_on_the_sign": "they agree", "bonds_cut": {"W–N": 3}, "atoms_tried": 3, "largest_move_of_the_rest_Å": 0.22, "doubts": ["Some of these results are doubtful; see the notes after them."], "notes_on_the_results": {"doubts": ["It's magnetic in r²SCAN+rVV10 (3.2 μB over all atoms) but hardly or not at all in RPBE, so that may be r²SCAN's known excess of magnetism."]}}]}, "the_modified_layer": {"about": "All in r²SCAN+rVV10, as means over each group. For the surface's own atoms, two numbers are the values before and after the modification. Bonds are judged by distance. A back bond joins two of the starting surface's atoms, other than H and terminal groups, and counts as broken once it's 25% longer or another atom has gone into it. ICOHP (more negative for a stronger covalent bond, and not a bond energy) and the bond order ICOBI come from our DFT code's own, still provisional projection, and compare only between bonds of the same elements. Bader's charges are left out where their basins are in doubt. Löwdin's depend on the projection, and show only trends.", "added_atoms": [{"atoms": "8 Cl, bonded to 1 W", "height_over_those_Å": 2.27, "Bader_charge_e": -0.53, "Löwdin_charge_e": -0.26, "Cl–W": {"length_Å": 2.307, "range_Å": [2.28, 2.33], "ICOHP_eV": -4.92, "ICOBI": 0.76}}, {"atoms": "4 Cl, bonded to 2 W", "height_over_those_Å": 2.0, "Bader_charge_e": -0.54, "Löwdin_charge_e": -0.2, "Cl–W": {"length_Å": 2.499, "range_Å": [2.44, 2.55], "ICOHP_eV": -2.91, "ICOBI": 0.45}}], "lowest_and_highest_added_atom_over_the_starting_top_Å": [1.69, 2.07], "mean_distance_to_the_nearest_like_added_atom_Å": {"Cl": 3.41}, "the_surface's_atoms": [{"atoms": "16 W, bonded to 1 Cl of the added atoms", "rise_Å": 0.02, "Bader_charge_e": [0.82, 1.2], "change_of_Löwdin_charge_e": 0.16, "back_bonds_an_atom": {"before": 3.5, "kept": 3.5}, "kept_back_bonds": {"to": "N, W", "length_Å": [2.292, 2.293], "ICOHP_eV": [-3.73, -3.71], "ICOBI": [0.6, 0.572]}}], "broken_back_bonds_in_the_cell": 0, "the_cell's_net_and_summed_absolute_moments_μB": {"before": [0.0, 3.0], "after": [0.0, 3.0], "note": "2.8 of that last sum lies on the held atoms at the slab's back, and not in the modified layer."}}, "levels_eV": {"work_function_before_and_after": {"r²SCAN+rVV10": [3.89, 5.7], "RPBE": [3.71, 5.43], "rev-vdW-DF2": [4.19, 5.73]}, "its_change": {"r²SCAN+rVV10": 1.81, "RPBE": 1.72, "rev-vdW-DF2": 1.54}}, "other_structures": {"others_that_r²SCAN+rVV10_relaxed_to_within_0.01_to_0.2_eV_a_cell": 0, "some_with_other_sites_or_bonds (which needn't be the next lowest)": [{"r²SCAN+rVV10_energy_above_this_one_eV_a_cell": 0.96, "added_atoms": "7 Cl bonded to 2 W; 5 Cl bonded to 1 W. Broken bonds of the surface's own: 1. New ones: 1."}]}, "structure": {"about": "Relaxed in r²SCAN+rVV10, in Cartesian Å, and without its 48 deepest atoms.", "cell": [[12.103, 0.0, 0.0], [0.0, 12.103, 0.0], [0.0, 0.0, 26.0]], "added": ["Cl 1.29 7.90 10.42", "Cl 1.29 1.85 10.42", "Cl 10.81 10.25 10.42", "Cl 10.81 4.20 10.42", "Cl 7.30 4.16 10.26", "Cl 7.30 10.21 10.26", "Cl 4.80 7.94 10.26", "Cl 4.80 1.89 10.26", "Cl 3.04 11.02 10.04", "Cl 3.04 4.97 10.04", "Cl 9.07 1.08 10.04", "Cl 9.07 7.13 10.04"], "others": ["N 12.10 12.10 8.30", "N 12.10 6.05 8.30", "N 6.05 12.10 8.30", "N 6.05 6.05 8.30", "W 10.70 4.57 8.17", "W 10.70 10.62 8.17", "W 1.40 1.48 8.17", "W 1.40 7.53 8.17", "W 7.57 1.35 8.12", "W 7.57 7.40 8.12", "W 4.53 4.70 8.12", "W 4.53 10.75 8.12", "N 3.02 9.06 8.01", "N 3.02 3.01 8.01", "N 9.08 3.04 8.01", "N 9.08 9.10 8.01", "W 7.58 4.46 7.97", "W 7.58 10.52 7.97", "W 4.52 1.59 7.97", "W 4.52 7.64 7.97", "W 10.47 7.54 7.94", "W 10.47 1.49 7.94", "W 1.63 4.57 7.94", "W 1.63 10.62 7.94", "W 12.10 3.03 6.35", "W 12.10 9.08 6.35", "W 6.05 3.03 6.35", "W 6.05 9.08 6.35", "W 9.10 12.09 6.32", "W 9.10 6.04 6.32", "W 3.00 6.06 6.32", "W 3.00 0.01 6.32", "W 0.00 0.00 6.13", "W 0.00 6.05 6.13", "W 6.05 6.05 6.13", "W 6.05 12.10 6.13", "N 7.57 7.58 6.09", "N 7.57 1.53 6.09", "N 4.53 4.52 6.09", "N 4.53 10.57 6.09", "N 1.52 1.52 6.06", "N 1.52 7.58 6.06", "N 10.58 4.53 6.06", "N 10.58 10.58 6.06", "W 3.01 3.02 5.94", "W 3.01 9.07 5.94", "W 9.09 3.04 5.94", "W 9.09 9.09 5.94"]}, "notes_on_the_results": {"doubts": ["It's magnetic in r²SCAN+rVV10 (3.0 μB over all atoms) but hardly or not at all in RPBE, so that may be r²SCAN's known excess of magnetism.", "In r²SCAN+rVV10 the program warned of: unconfirmed state.", "In RPBE the program warned of: unconfirmed state.", "In rev-vdW-DF2 the program warned of: unconfirmed state.", "Of the starting surface: It's magnetic in r²SCAN+rVV10 (3.0 μB over all atoms) but hardly or not at all in RPBE, so that may be r²SCAN's known excess of magnetism."]}, "run_times": ["r²SCAN+rVV10 relaxation of the starting surface in our DFT code, with other functionals' single points (96 atoms): 5,191 s on 16 vCPUs (AMD EPYC).", "r²SCAN+rVV10 relaxations of a gas in our DFT code, with other functionals' single points, 7 runs (1 to 6 atoms): 29 to 1,765 s each on 8 vCPUs (AMD EPYC).", "relaxations with the treatment undone, on the learned potential PET-MAD-S (1.6): 36 s on 32 vCPUs (AMD EPYC 9755).", "r²SCAN+rVV10 relaxations of the surfaces that products leave behind, in our DFT code, with other functionals' single points (95 atoms): 3,436 s on 32 vCPUs (AMD EPYC).", "basin hopping on the learned potentials PET-MAD-XS and PET-MAD-S (1.6), 2 runs (108 atoms): 1,583 to 1,886 s each on 16 vCPUs (AMD EPYC).", "r²SCAN+rVV10 relaxations of a coverage's candidates in our DFT code, with other functionals' single points (108 atoms): 22,306 s on 32 vCPUs (AMD EPYC).", "r²SCAN+rVV10 relaxations of the surfaces that products leave behind, in our DFT code, with other functionals' single points (106 atoms): 11,859 s on 60 vCPUs (Intel Xeon).", "a look for atoms to remove, on the learned potential PET-MAD-S (1.6): 47 s on 32 vCPUs (AMD EPYC 9755)."]}